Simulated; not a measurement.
{"formula": "Na2SrNpO4", "space_group": "P2/m", "property": "refractive index and optical absorption", "method": {"name": "r²SCAN by independent particles, moved to HSE06's gap, without excitons, local fields, phonons or spin–orbit coupling", "program": "dft", "known_error": "We have no test on magnets, and in our tests on 54 other crystals with direct gaps over 1.2 eV, it missed the refractive index measured below the gap by 3% on average."}, "notes": ["Spin–orbit coupling, which is left out, splits a partly filled f shell, and may change the gap and this spectrum markedly.", "The onsets share the error of HSE06's gap. We have no test on such magnets, and in our tests on four magnetic dioxides of actinides HSE06 missed the measured gap by 0.3 eV on average.", "Coordinates of k are in the reciprocal axes of the conventional cell.", "The remaining notes are on the crystal's structure and ground state.", "A partly filled 5f shell has several states in r²SCAN, and a calculation can end in one that is up to 0.1 eV per atom above the lowest, with another gap and another ranking of the magnetic orders.", "The ground state's moments on neptunium are the spins alone, without the orbital moments that spin–orbit coupling brings. The real moments on neptunium, and their order, may be quite different, or they may vanish.", "r²SCAN puts the filled 5f levels of neptunium too high and the empty ones too low, so the real gap may be much wider than r²SCAN's, as it was by 1.5 to 2 eV in our tests of three dioxides.", "r²SCAN can choose the wrong magnetic order, or give one to a crystal that really has none."], "caution": "Some of these results are doubtful; see the notes after them.", "structure": {"cell": {"a": 5.899, "b": 3.542, "c": 6.205, "beta": 110.96}, "sites": [["Na", "1a", 0, 0, 0], ["Na", "1f", 0, 0.5, 0.5], ["Sr", "1e", 0.5, 0.5, 0], ["Np", "1g", 0.5, 0, 0.5], ["O", "2m", 0.286, 0, 0.7221], ["O", "2n", 0.2775, 0.5, 0.2771]], "relaxed_in": "r²SCAN", "starting_structure": "a calculated one from the Alexandria database"}, "values": {"refractive_index_at_long_wavelengths": 1.82, "electronic_permittivity": 3.32, "refractive_index_at_589_nm": 1.86, "refractive_index_at_589_nm_by_polarisation": {"at 38° from a": 1.76, "at 17° from c": 1.9, "along b": 1.91}, "birefringence_at_long_wavelengths": 0.126, "birefringence_at_589_nm": 0.149, "abbe_number": 28, "onset_of_direct_absorption_at_1_per_μm_eV": 3.56, "onset_above_band_gap_eV": 0.54, "onset_of_direct_absorption_at_10_per_μm_eV": 3.64, "direct_absorption_at_589_nm_per_μm": 0, "efficiency_of_an_ideal_solar_cell_0.5_μm_thick_by_direct_absorption_percent": 1.0}, "ground_state": {"method": "r²SCAN", "program": "dft", "energy_above_hull_meV_per_atom": 18, "magnetic_order": "ferromagnetic"}, "notes_on_the_results": {"notes": ["Every transition is moved up by 1.96 eV, which makes the least direct gap 3.17 eV, as in HSE06. The band gap in HSE06 is 3.02 eV, and without phonons nothing is absorbed between the two.", "The transition across r²SCAN's least direct gap, at the zone-boundary point k = (0.5, 0, −0.5), is forbidden or nearly so: its Kane energy 2|p|²/m is under 0.01 eV. No transition at that point up to 3.0 eV higher has a mean Kane energy of 1 eV.", "Direct absorption that is under 1 per μm, but can still matter in a thick piece, begins at the least direct gap of 3.17 eV.", "Some polarisation reaches 1 per μm at 3.54 eV, and at 3.63 eV all of them do, a spread of 0.09 eV. The first polarisation lies along b and the last at 34° from a, 90° apart.", "Up to 10 eV, the mean ε₂, smoothed by 0.1 eV, has peaks of 1.0 at 3.7 eV and 4.5 at 8.3 eV.", "Sunlight (AM1.5G) offers 1.7 mA/cm² above the band gap of 3.02 eV, of which a film 500 nm thick on a mirror, with no reflection at its front, absorbs 0.4 by direct transitions. With only the radiative loss of a perfect absorber with that gap, a film's efficiency would be 1.0%. That is as uncertain as the absorption near the edge.", "The shift exceeds the gap that it corrects, so the strength of the absorption near the edge is uncertain. Where that absorption is strong, the index is uncertain too, even at long wavelengths. In a magnet one shift for all transitions is crude, and those within an ion's own shell, which colour many such crystals, are missing. With Np, spin–orbit coupling could lower the edge by anything from almost nothing to about 1.2 eV, and no value from this spectrum is corrected for that. If p, d or f levels of Np form a band edge, spin–orbit coupling mixes them, which can brighten a weak or forbidden transition, though not one that parity forbids, and can shrink the spread between polarisations. r²SCAN misplaces the f levels of Np, so the transitions from or to them are unreliable."]}, "run_times": {"this_property": ["HSE06 single point with band energies, 2 runs (8 atoms, 54 k-points, bands at 8 k-points, spin-polarised): 2.8 to 3.3 min each on 16 vCPUs (Intel Xeon).", "PBEsol+U single point, 3 runs (8 atoms, 24 k-points, spin-polarised): 9 to 55 s each on 4 vCPUs (Intel Xeon), summing to 81 s.", "PBEsol+U search for the lowest filling of the orbitals (8 atoms, 24 k-points, spin-polarised, light settings): 52 s on 4 vCPUs (Intel Xeon).", "r²SCAN single point with independent-particle optics, 2 runs (8 atoms, 80 k-points, spin-polarised): 91 s (1 k-point for the optics, 29 empty bands) and 8.7 min (43 empty bands, k·p interpolation between the k-points) on 4 vCPUs (Intel Xeon).", "Together these used 2.4 vCPU-hours."]}}